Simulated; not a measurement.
{"formula": "BeCr2O4", "space_group": "Pnma", "property": "band gap", "method": {"name": "HSE06, without phonons or spin–orbit coupling", "program": "dft", "known_error": "In our tests on 44 magnetic insulators of 3d metals, HSE06 missed the measured gap, mostly an edge of absorption, by 0.7 eV on average, and was usually too wide."}, "notes": ["HSE06's band edges were sought on its k-mesh, at points where the ground state's bands lie at or near their edges, and where its own levels pointed to a narrower gap. So a place that symmetry doesn't fix is usually taken from those bands, and is only rough.", "Excitations within a partly filled d shell can absorb light far below this gap.", "Coordinates of k are in the reciprocal axes of the conventional cell.", "The remaining notes are on the crystal's structure and ground state.", "r²SCAN+U can choose the wrong magnetic order, or give one to a crystal that really has none."], "structure": {"cell": {"a": 9.821, "b": 5.668, "c": 4.559}, "sites": [["Be", "4c", 0.0927, 0.25, 0.4303], ["Cr", "4a", 0, 0, 0], ["Cr", "4c", 0.2689, 0.25, 0.9968], ["O", "4c", 0.0928, 0.25, 0.7751], ["O", "4c", 0.4392, 0.25, 0.2278], ["O", "8d", 0.1631, 0.0231, 0.2593]], "relaxed_in": "r²SCAN+U (U = 1 eV on Cr)", "starting_structure": "a calculated one from the Materials Project"}, "values": {"band_gap_eV": 4.56, "gap_type": "indirect", "valence_top_at": "near k = (0.04, 0.5, 0.19)", "conduction_bottom_at": "Γ", "least_direct_gap_eV": 4.64, "least_direct_gap_at": "Γ", "sizes_of_the_largest_moments_within_atomic_spheres_μB": {"Cr": 2.48}}, "measured": ["Measured: ordered moment 1.6 μB (olivine, for Cr, Cr I site, neutron diffraction).", "Measured: ordered moment 1.55 μB (for Cr, 4.2 K, Cr I site)."], "ground_state": {"method": "r²SCAN+U", "program": "dft", "energy_above_hull_meV_per_atom": 0, "band_gap_eV": 3.04, "magnetic_order": "antiferromagnetic"}, "run_times": {"this_property": ["HSE06 single point with band energies (28 atoms, 24 k-points, bands at 6 k-points, spin-polarised): 2.1 min on 16 vCPUs (AMD EPYC)."]}}